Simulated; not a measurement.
{"formula": "AgMg2GaTe4", "space_group": "I-42m", "property": "point defect", "of": {"defect": "Al on Mg's site"}, "method": {"name": "HSE06 supercell at one k-point, with the atoms held where r²SCAN+rVV10 left them after a search in PBEsol, and corrected for its size", "program": "VASP 6.6.1, with our DFT code for the band gap and the permittivities, and pydefect 0.10.1 for the correction", "known_error": "Twenty donors' levels were 0.13 eV from measured ones on average, but the eight deeper than 0.1 eV were 0.3 off and the worst 1.2."}, "notes": ["Charges from +1 to −3 were calculated, in a supercell of 48 atoms whose images lie 11.9 Å apart. There, at one mean-value k-point, away from Γ, VASP relaxed 19 defect structures with PBEsol, and then, with r²SCAN+rVV10, the best at each charge that the defect held. A relaxation stops, often at its first step in the second functional, once it is predicted to gain under 4 meV more in the first or 8 meV in the second, and that gain is counted. One that runs out of steps may have up to 50 meV left. The size correction (after Kumagai and Oba) uses a static permittivity of 8.9.", "Only the nearest neighbours are listed, so longer bonds may be left out.", "The remaining notes are on the crystal's structure and ground state.", "r²SCAN+rVV10 puts Cu's and Ag's filled d levels too high, so such a compound's gap is typically 0.6 to 1.1 eV too narrow, and can close.", "With spin–orbit coupling a gap in r²SCAN+rVV10 is usually too narrow, so it needn't be nearer the real one than the gap without."], "caution": "Some of these results are doubtful; see the notes after them.", "values": {"host_band_gap_eV": 2.18, "stable_charges": null, "transition_levels": [{"charges": "+1/-1", "above_valence_band_eV": null, "below_conduction_band_eV": null}]}, "structure": {"cell": {"a": 6.403, "c": 12.398}, "sites": [["Ag", "2a", 0, 0, 0], ["Mg", "4d", 0, 0.5, 0.25], ["Ga", "2b", 0, 0, 0.5], ["Te", "8i", 0.2383, 0.2383, 0.3792]], "relaxed_in": "r²SCAN+rVV10", "starting_structure": "a calculated one from the Alexandria database"}, "ground_state": {"method": "r²SCAN+rVV10", "program": "our DFT code", "energy_above_hull_meV_per_atom": 15, "magnetic_order": "none"}, "notes_on_the_results": {"notes": ["VASP then ran HSE06 on four of the defect's structures and on the perfect cell, with the atoms held. Those are the states that were stable in r²SCAN or might become so, and the hybrid hasn't tested any other charge. The valence-band top is the perfect cell's highest level, moved by r²SCAN's step from its k-point to the true top, and the gap of 2.2 eV is HSE06's by our DFT code. These values leave out spin–orbit coupling, which narrows the ground state's gap by 0.20 eV.", "As the Fermi level rises through the gap, the defect's charge seems to go from +1 to −1. (+1/−1) isn't settled: at a charge of 0, the study in r²SCAN, with self-interaction taken out, traps its electron, and the hybrid binds it less than that study does, and by under 0.6 eV if at all, on a structure from that study. Whatever that state's energy, the charges +1 and −1 cross 2.03 eV above the valence-band top and 0.14 eV below the conduction-band bottom, so the donor level is at least that deep. The charge of −1 may not be stable at all, since the state at a charge of 0 may lie lower.", "Counting from the valence-band top, the study from r²SCAN+rVV10's energies, in the same gap, has (+1/0) at 1.82 eV; (0/−1) unsettled at 2.07 eV. That study's energy at a charge of 0 isn't plain r²SCAN's, whose self-interaction tends to spread a carrier. The trapped electron's energy is taken from its orbital, as calculated in the same structure without that carrier. Not all of that study's levels are settled.", "At a charge of +1, it has 4 Te at 2.65 Å, where Mg had 4 Te at 2.78 Å. At a charge of −1, it has 4 Te at 2.57 to 2.67 Å, where Mg had 4 Te at 2.78 Å, and one Ga atom has moved 2.1 Å off its site.", "With self-interaction taken out, the study in r²SCAN traps an electron 0.36 eV from the conduction-band bottom, at a charge of 0. Methods can differ by half an eV or more on such a carrier, even on one structure.", "At a charge of −3 at least one starting structure didn't settle, or rearranged the whole cell, and is left out. At a charge of −1 the extra electrons spread widely from each of the search's usual starting structures that settled in PBEsol, whose conduction band lies too low. So three distorted starting structures were relaxed again at a k-point where that band lies 0.17 eV higher. The lowest structure that kept those electrons localised was relaxed in r²SCAN+rVV10 at the usual k-point, and kept them there too.", "These further numbers aren't settled. A state at a charge of 0 isn't counted, since a carrier is bound less than in r²SCAN with its self-interaction taken out. If it is counted, then by HSE06's own states, at +1, 0 and −1, the metastable (+1/0) lies 0.08 eV below the conduction-band bottom. The energy of so spread an electron depends on the cell. At its one k-point, the perfect crystal's lowest empty level lies 0.45 eV above the conduction-band bottom, and the electron gains up to 0.09 eV by exchange with itself."]}, "run_times": {"this_property": ["Our DFT code, r²SCAN single point, 2 runs (8 atoms): 10 s (36 k-points) and 12 s (147 k-points) on 4 vCPUs (AMD EPYC).", "Our DFT code, r²SCAN single point with band energies, 3 runs (8 atoms): from 8 s (36 k-points, bands at 3 k-points) to 14 s (36 k-points, bands at 39 k-points) on 4 vCPUs (AMD EPYC), summing to 35 s.", "Our DFT code, HSE06 single point with band energies (8 atoms, 75 k-points, bands at 2 k-points): 93 s on 16 vCPUs (AMD EPYC).", "Our DFT code, r²SCAN DFPT Γ-point phonons, permittivity and Born charges with their ground state (8 atoms, 75 k-points, 7×7×7 k-mesh for the density and further k-points of its own for the field's response): 78 s on 16 vCPUs (AMD EPYC).", "pydefect, finite-size charge corrections, 29 runs: 2 to 3 s each on 4 vCPUs, summing to 68 s.", "Its runs, timed or not, include those on the perfect crystal, and the semilocal search for the defect's structures."]}}